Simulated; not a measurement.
{"formula": "Ge2B2O5", "space_group": "P1", "property": "refractive index and optical absorption", "method": {"name": "r²SCAN by independent particles, moved to HSE06's gap, without excitons, local fields, phonons or spin–orbit coupling", "program": "dft", "known_error": "In our tests on 54 crystals with direct gaps over 1.2 eV, it missed the refractive index measured below the gap by 3% on average, while Abbe numbers were about a quarter too high, and absorption near the edge was often only half the measured."}, "notes": ["Coordinates of k are in the reciprocal axes of the conventional cell.", "The remaining notes are on the crystal's structure and ground state.", "The gap in r²SCAN is typically 20 to 30% too narrow, by our tests."], "values": {"refractive_index_at_long_wavelengths": 1.9, "electronic_permittivity": 3.63, "refractive_index_at_589_nm": 1.95, "refractive_index_at_589_nm_by_polarisation": {"at 32° from b": 1.93, "at 39° from c": 1.95, "at 52° from a": 1.96}, "birefringence_at_long_wavelengths": 0.025, "birefringence_at_589_nm": 0.028, "abbe_number": 28, "onset_of_direct_absorption_at_1_per_μm_eV": 4.5, "onset_above_band_gap_eV": 0.15, "onset_of_direct_absorption_at_10_per_μm_eV": 4.95, "direct_absorption_at_589_nm_per_μm": 0, "efficiency_of_an_ideal_solar_cell_0.5_μm_thick_by_direct_absorption_percent": 0.0}, "structure": {"cell": {"a": 6.598, "b": 7.088, "c": 7.686, "alpha": 76.7, "beta": 77.34, "gamma": 72.99}, "sites": [["Ge", "1a", 0, 0, 0], ["Ge", "1a", 0.0089, 0.0048, 0.5608], ["Ge", "1a", 0.1964, 0.4767, 0.3283], ["Ge", "1a", 0.5742, 0.9686, 0.8607], ["Ge", "1a", 0.6972, 0.4609, 0.6096], ["Ge", "1a", 0.7679, 0.4244, 0.1838], ["B", "1a", 0.0496, 0.6087, 0.7993], ["B", "1a", 0.1962, 0.2749, 0.699], ["B", "1a", 0.2046, 0.3166, 0.0078], ["B", "1a", 0.5095, 0.8182, 0.4039], ["B", "1a", 0.5388, 0.1186, 0.1699], ["B", "1a", 0.5529, 0.1175, 0.4889], ["O", "1a", 0.0129, 0.235, 0.0799], ["O", "1a", 0.0551, 0.1361, 0.7403], ["O", "1a", 0.0743, 0.4855, 0.6781], ["O", "1a", 0.1238, 0.5327, 0.96], ["O", "1a", 0.3227, 0.229, 0.8467], ["O", "1a", 0.3331, 0.2558, 0.521], ["O", "1a", 0.3383, 0.2793, 0.1468], ["O", "1a", 0.4924, 0.9245, 0.2339], ["O", "1a", 0.5086, 0.62, 0.4498], ["O", "1a", 0.542, 0.9111, 0.531], ["O", "1a", 0.6438, 0.1731, 0.2977], ["O", "1a", 0.6868, 0.1083, 0.9946], ["O", "1a", 0.686, 0.139, 0.6125], ["O", "1a", 0.9134, 0.4036, 0.3877], ["O", "1a", 0.9455, 0.8077, 0.7632]], "relaxed_in": "r²SCAN", "starting_structure": "a guess, made by putting other elements into another crystal's structure, and relaxing or resizing it with learned potentials"}, "ground_state": {"method": "r²SCAN", "program": "dft", "energy_above_hull_meV_per_atom": 100, "magnetic_order": "none"}, "notes_on_the_results": {"notes": ["Every transition is moved up by 0.72 eV, which makes the least direct gap 4.41 eV, as in HSE06. The band gap in HSE06 is 4.36 eV, and without phonons nothing is absorbed between the two.", "The transition across r²SCAN's least direct gap, at the zone-boundary point k = (0, 0.5, 0), is weak: its Kane energy 2|p|²/m is 0.12 eV, as a mean over polarisations. The first transition at that point whose mean Kane energy is 1 eV or more lies 1.53 eV higher.", "Some polarisation reaches 1 per μm at 4.43 eV, and at 4.71 eV all of them do, a spread of 0.28 eV. The first polarisation lies nearly perpendicular to the ab plane and the last at 12° from a, 80° apart.", "Up to 11 eV, the mean ε₂, smoothed, has peaks of 3.6 at 6.0 eV and 3.8 at 8.3 eV.", "The onsets share the error of HSE06's gap. In our tests on crystals other than halides to which it gave 4 to 6 eV, HSE06 missed 14 measured band gaps by 0.4 eV on average, nearly always too narrow, and 28 edges of absorption by as much, either way."]}, "run_times": {"this_property": ["HSE06 single point with band energies (27 atoms, 18 k-points, bands at 8 k-points): 66 s on 16 vCPUs (AMD EPYC).", "r²SCAN single point with independent-particle optics, 2 runs (27 atoms, 60 k-points): 24 s (1 k-point for the optics, 45 empty bands) and 5.9 min (75 empty bands) on 16 vCPUs (AMD EPYC).", "Together these used 2.0 vCPU-hours."]}}